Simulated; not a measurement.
{"formula": "Sr2NpO2N2", "space_group": "I4/mmm", "property": "orbital make-up of the electronic states", "method": {"name": "r²SCAN, with Löwdin's projections of the states", "program": "our DFT code", "known_error": "In our tests on 61 crystals, our DFT code and VASP agreed within 0.05 eV on a centre and 1 point on a share nine times in ten, but another choice of orbitals often changes a share by 10 to 60% of itself, and typically moves a centre by 0.1 eV, or by 0.3 for an early metal's d and 0.7 for a metal's p."}, "notes": ["Our DFT code projects the states on free atoms' orbitals, made orthogonal by Löwdin's method, and our own script averages over energy, so counts and shares are approximate.", "A shell's centre is the mean energy of the middle 80% of its filled states, over all its element's atoms, and its marks are the means around their 10% and 90% points. Its count includes its share of the bonds, so a formally empty shell has one too.", "What a shell has below the lowest energy that is counted, as in the 2s bands of N, O and F, is left out, so its count can be short.", "Energies are from the valence-band top, and states are counted down to −12 eV. A shell may have gaps between its marks, so its centre is a mean and needn't be a level. Weight in a distant band can pull a mark far out, and the centre too.", "In reality the 5f states of Np are much changed by spin–orbit coupling and by correlation, which are left out, so their figures are only a rough guide.", "The shares of the highest filled and the lowest empty state are means over any states that are degenerate with them. Those within 0.3 eV can differ, since a flatter band nearby can outweigh that state.", "The rest of the states lies in shells that aren't named, such as most elements' outer s, or in no orbital, as between the atoms. Most metals' empty p shells aren't projected on, so their neighbours' counts and shares take in part of that weight.", "The empty d shell of Sr is projected on for the shares, and not for the counts.", "The d shells of Sr and Np are wide enough to take in part of the neighbours' states, so their weight in the filled states can be too high.", "The remaining notes are on the crystal's structure and ground state.", "A partly filled 5f shell has several states in r²SCAN, and a calculation can end in one that is up to 0.1 eV per atom above the lowest, with another gap and another ranking of the magnetic orders.", "The ground state's moments on neptunium are the spins alone, without the orbital moments that spin–orbit coupling brings. The real moments on neptunium, and their order, may be quite different, or they may vanish.", "r²SCAN puts the filled 5f levels of neptunium too high and the empty ones too low, so the real gap may be much wider than r²SCAN's.", "With spin–orbit coupling a gap in r²SCAN is usually too narrow, so it needn't be nearer the real one than the gap without.", "r²SCAN can choose the wrong magnetic order, or give one to a crystal that really has none."], "values": {"filled_shells": {"Np 6d": {"electrons_per_atom": 1.9, "centre_eV": -3.85, "lower_mark_eV": -5.5, "upper_mark_eV": -2.5}, "Np 5f": {"electrons_per_atom": 3.8, "centre_eV": -1.78, "lower_mark_eV": -3.4, "upper_mark_eV": -0.5}, "O 2p": {"electrons_per_atom": 5.0, "centre_eV": -3.04, "lower_mark_eV": -4.1, "upper_mark_eV": -1.6}, "N 2p": {"electrons_per_atom": 3.9, "centre_eV": -2.51, "lower_mark_eV": -4.2, "upper_mark_eV": -1.0}}, "shares_within_0.3_eV_of_the_valence_band_top_percent": {"N 2p": 86, "Np 5f": 8, "Sr 4d": 4, "O 2p": 1, "the rest": 2}, "shares_within_0.3_eV_of_the_conduction_band_bottom_percent": {"Np 5f": 91, "O 2p": 3, "Sr 4d": 2, "N 2p": 1, "Np 6d": 1, "the rest": 1}, "shares_of_the_highest_filled_state_percent": {"N 2p": 95, "Sr 4d": 4, "the rest": 1}, "shares_of_the_lowest_empty_state_percent": {"Np 5f": 88, "Sr 4d": 6, "N 2p": 2, "the rest": 4}}, "structure": {"cell": {"a": 4.176, "c": 13.008}, "sites": [["Sr", "4e", 0, 0, 0.3533], ["Np", "2a", 0, 0, 0], ["O", "4e", 0, 0, 0.1669], ["N", "4c", 0, 0.5, 0]], "relaxed_in": "r²SCAN", "starting_structure": "a calculated one from the Alexandria database"}, "ground_state": {"method": "r²SCAN", "program": "our DFT code", "energy_above_hull_meV_per_atom": 2, "magnetic_order": "antiferromagnetic"}, "run_times": {"this_property": ["Our DFT code, r²SCAN single point with density of states, 2 runs (14 atoms, 5×5×5 k-mesh, 1,210-point k-mesh for the density of states, spin-polarised): 35 s to 1.9 min each on 16 vCPUs.", "Of these, the runs added for the analysis of the shells (methods run: r²SCAN) used 30 vCPU-minutes.", "Of these, the runs added for the analysis of the band edges (methods run: r²SCAN) used 9.3 vCPU-minutes.", "A calculation may also rest on runs that weren't added for it."]}}